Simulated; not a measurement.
{"fragment": "I", "formula": "I", "face": "C49-TiSi₂(021)", "about": "Part of a network of reactions for the thermal atomic layer deposition of TiSi2 on itself. The slab was cut from the crystal at rev-vdW-DF2's lattice (a = 3.537, b = 13.585, c = 3.572 Å), and is 8.6 Å thick, with its lowest 56% of atoms held and Si outermost. In rev-vdW-DF2 it had the lowest surface energy, by only 0.1%, of 34 endings of 9 low-index faces that aren't polar, each in its smallest cell, at chemical potentials midway between those of the film's equilibria with its two neighbouring solids. In rev-vdW-DF2's tests of this slab with Cl, CO and an adatom, a finer k-mesh than the energies' moved an energy of adsorption by up to 0.010 eV (0.7%), a wider cell (where the site was the same) by 0.01 eV (0.8%), and more held layers by 0.04 eV (3.3%), where the percentages are of those energies' mean size. By rev-vdW-DF2's static energies this ending would take up more Si even at the film's Si-poor limit, so a lone fragment here binds to a face that would probably be partly covered. The solid TiSi2 of a cycle's reactions is the usual form, against which this one's static energy is -0.015 eV an atom in rev-vdW-DF2. The film is taken to be this form of the crystal, though it may grow in another, or be amorphous.", "method": "Plane-wave PAW DFT. rev-vdW-DF2 made the structures and vibrations, from starts that learned potentials proposed, and r²SCAN+rVV10, optB88-vdW and RPBE are single points on those structures. optB88-vdW is close kin to rev-vdW-DF2, so their agreement shows little, and RPBE has no dispersion, so it binds large fragments too weakly. A star marks what is adsorbed. Each fragment is alone in its cell on a clean face, where a film that grows is crowded and rough. Energies are electronic, with no zero-point energy unless they say so. The slab is Ti30Si60, with its lowest 50 atoms held, in a cell of 1.36 nm² by 22.5 Å, with a dipole correction. Its k-mesh is 2×2 shifted for structures and 3×3 for energies, which are extrapolated from a Gaussian smearing of 0.2 eV. Each energy had a search for lower electronic states. rev-vdW-DF2's also tested for a magnet, and the other methods have spin only where it found one. Free molecules and solids were relaxed in rev-vdW-DF2 too, in cells and meshes of their own, and each method has one cutoff for them and the slab. Atoms count as bonded within 1.22 times the sum of their covalent radii plus 0.1 Å, and hollows of different stacking aren't told apart. Wavenumbers are with the slab held still, so by the reduced mass the stretch of a bond to one of its atoms is too low, by up to about half where that atom is much the lighter.", "search": "The learned potential PET-MAD relaxed 32 starts, which were made by docking it at random sites. Another learned potential relaxed 48 more starts. DFT relaxed 3 of the proposed structures.", "known_errors": ["Against 9 binding energies of H, O and small molecules on Ru, Rh and Ir, derived from measurements, the mean absolute error was 0.33 eV (29% of the mean size) in rev-vdW-DF2, 0.49 (43%) in r²SCAN+rVV10, 0.33 (29%) in optB88-vdW and 0.29 (25%) in RPBE. In rev-vdW-DF2, all of them were too strong. RPBE's error is mostly that of NH₃ and two alkanes, which it binds too weakly or not at all. In rev-vdW-DF2, 7 differences between them of over 0.2 eV (0.61 on average) were 25% off, and 100% had the right sign. So rev-vdW-DF2 missed our pass mark (0.2 eV and 25%, with differences under 50% off and 85% right in sign). Trends between faces are barely tested. No measured case had a halogen, a precursor or a large ligand, or was on Mo or a compound.", "A random 75 early fragments were searched again, about three times as hard and from another seed. In rev-vdW-DF2 that found a state over 0.1 eV lower (3% of a mean formation energy) in 6 of them, by at most 0.8 eV. The larger ones among them had had about 50 to 65 starts on PET-MAD, where later ones have 112."], "adsorption_energy_eV": {"reaction": "I(g) → I*", "unpaired_electrons_in_the_gas": 1, "rev-vdW-DF2": -2.81, "r²SCAN+rVV10": -2.89, "optB88-vdW": -2.77, "RPBE": -2.2, "range": "0.69 eV, 26% of their mean size (0.12 eV without RPBE)", "signs": "agree"}, "formation_energy_eV": {"reaction": "HI(g) → I* + 0.5 H2(g)", "rev-vdW-DF2": -1.69, "r²SCAN+rVV10": -1.79, "optB88-vdW": -1.69, "RPBE": -1.17, "range": "0.62 eV, 39% of their mean size (0.10 eV without RPBE)", "signs": "agree"}, "desorption": {"about": "Whole, by detailed balance with an ideal gas, assuming that every collision sticks with no barrier, on 15 sites a nm². It may react sooner. The adsorbate's atoms vibrate harmonically on a rigid slab, with imaginary modes and those under 50 cm⁻¹ raised to that, which understates the entropy of what is loosely bound.", "°C": [200, 300, 400], "rev-vdW-DF2_zero_point_change_on_adsorbing_eV": 0.02, "free_energy_of_adsorption_at_10_Pa_eV": {"rev-vdW-DF2": [-1.81, -1.61, -1.4], "r²SCAN+rVV10": [-1.89, -1.68, -1.47], "optB88-vdW": [-1.77, -1.56, -1.36], "RPBE": [-1.2, -1.0, -0.79]}, "log10_rate_constant_per_s": {"rev-vdW-DF2": [-15.5, -10.3, -6.7], "r²SCAN+rVV10": [-16.2, -11.0, -7.3], "optB88-vdW": [-15.0, -9.9, -6.4], "RPBE": [-9.0, -5.0, -2.1], "range": [7.2, 6.0, 5.2], "range_without_RPBE": [1.2, 1.1, 0.9]}}, "in_rev-vdW-DF2": {"bonded": "I to 1 Si and 1 Ti", "bonds_to_the_slab_Å": {"I1–Si(s)": [2.54], "I1–Ti(s)": [2.94]}, "bader_charge_e": -0.43, "work_function_eV": {"clean": 4.95, "with_it": 4.79}, "d_band_centre_of_the_bonded_atoms_when_clean_eV": 1.01, "largest_move_of_a_slab_atom_Å": 0.31, "wavenumbers_cm-1": "47 67 128", "poses_and_their_eV_above_it_on_the_structures_mesh": [["I to 1 Si and 1 Ti", 0.0], ["I to 1 Si and 2 Ti", 0.1], ["I to 2 Si and 1 Ti", 0.41]], "structure_Å": "I1 0.00 0.00 1.63; Ti(s) 0.89 1.02 -0.98; Si(s) -0.93 -1.08 -0.48"}, "run_times": ["a search for a fragment's poses with the learned potential PET-MAD (91 atoms): 44 s on 16 vCPUs (AMD EPYC).", "relaxations with a learned potential, and not DFT (91 atoms): 3 s on one shared H100.", "rev-vdW-DF2 relaxation of a slab, 4 runs (90 to 91 atoms): 52 to 95 s each on 16 vCPUs (AMD EPYC, Intel Xeon).", "rev-vdW-DF2 single point on a slab, with a search for lower electronic states, 3 runs (90 to 91 atoms): 19 to 538 s each on 16 vCPUs (AMD EPYC, Intel Xeon).", "r²SCAN+rVV10 single point on a slab, with a search for lower electronic states, 2 runs (90 to 91 atoms): 146 to 239 s each on 16 vCPUs (AMD EPYC, Intel Xeon).", "optB88-vdW single point on a slab, with a search for lower electronic states, 2 runs (90 to 91 atoms): 41 to 46 s each on 16 vCPUs (AMD EPYC).", "RPBE single point on a slab, with a search for lower electronic states, 2 runs (90 to 91 atoms): 44 to 59 s each on 16 vCPUs (AMD EPYC, Intel Xeon).", "rev-vdW-DF2 force constants of an adsorbate by finite differences in the DFT code (91 atoms): 104 s on 16 vCPUs (Intel Xeon)."]}